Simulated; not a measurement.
{"formula": "Cu2SeS", "space_group": "P-4m2", "property": "plasma frequency and Fermi velocity", "method": {"name": "r²SCAN", "program": "The DFT code and BoltzTraP2 26.3.1", "known_error": "In our tests on 28 metals, its plasma frequencies missed the measured ones by 13% in the median and were mostly too high, most of all in the magnets Fe and FeSn, at 1.7 and 2.6 times the measured."}, "notes": ["BoltzTraP2 interpolated the bands from 630 irreducible k-points. The sums over the Fermi surface are at 300 K, without spin–orbit coupling. The plasma frequency is Drude's, unscreened. All electrons are taken to have one mean free path λ, which isn't calculated. Correlations that make electrons heavier are left out."], "structure": {"cell": {"a": 3.74, "c": 5.322}, "sites": [["Cu", "2g", 0, 0.5, 0.2712], ["Se", "1a", 0, 0, 0], ["S", "1c", 0.5, 0.5, 0.5]], "relaxed_in": "r²SCAN", "starting_structure": "a calculated one, made by putting other elements into a structure from the Materials Project or the Crystallography Open Database and relaxing it with the learned potential PET-OMat"}, "values": {"plasma_frequency_eV": 5.2, "rms_fermi_velocity_1e5_m_per_s": 4.9, "resistivity_times_mean_free_path_1e-16_ohm_m2": 9.67, "lowest_plasma_frequency_eV": 4.64, "highest_plasma_frequency_eV": 5.46, "resistivity_times_mean_free_path_along_best_axis_1e-16_ohm_m2": 8.83, "resistivity_times_mean_free_path_along_worst_axis_1e-16_ohm_m2": 11.9}, "ground_state": {"method": "r²SCAN", "program": "dft", "energy_above_hull_meV_per_atom": 15, "magnetic_order": "none"}, "notes_on_the_results": {"notes": ["The plasma frequency is 5.46 eV in the ab plane and 4.64 along c, with a root mean square of 5.20. On their own k-mesh, these sums have 0.80 states per eV and atom at the Fermi level.", "The resistivity times λ is 8.83 × 10⁻¹⁶ Ω m² in the ab plane and 11.9 along c, with a harmonic mean of 9.67."]}, "run_times": {"this_property": ["r²SCAN single point with band energies, 5 runs (4 atoms, 576 k-points): from 10 s (bands at 105 k-points) to 22 s (bands at 630 k-points) on 4 vCPUs (AMD EPYC), summing to 88 s.", "BoltzTraP2, band interpolation and Boltzmann transport, 3 runs (4 atoms, 4 bands): from 5 s (105 irreducible k-points) to 6 s (630 irreducible k-points) on 4 vCPUs (AMD EPYC), summing to 16 s.", "Together these used 6.9 vCPU-minutes."]}}